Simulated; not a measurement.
{"formula": "Sr2NiMoO6", "space_group": "I4/m", "property": "vacancy", "of": {"defect": "Ni vacancy", "charge": 0}, "method": {"name": "r²SCAN+U (U = 2.4 eV on Ni and 2.7 eV on Mo) supercell, relaxed in a fixed cell", "program": "dft", "known_error": ""}, "notes": ["It is in an antiferromagnetic supercell of 80 atoms that repeats every 11.1 Å.", "With a U, the energy of elemental Ni has a shift that is fitted to measured formation enthalpies.", "In the compound the chemical potential of Ni is at most its element's, and wherever it is lower, the vacancy costs less by as much.", "Only the neutral defect was calculated, though in a crystal with a gap a charged one may cost less.", "The remaining notes are on the crystal's structure and ground state.", "In our tests on oxides of divalent Mn or Ni, the gap in r²SCAN with a U was mostly too narrow, by up to 1.8 eV.", "r²SCAN+U can choose the wrong magnetic order, or give one to a crystal that really has none."], "values": {"formation_energy_with_its_atom_put_in_its_element_eV": 4.37, "element_as": "Ni's fitted energy", "change_of_net_moment_muB": 0.0}, "structure": {"cell": {"a": 5.541, "c": 7.947}, "sites": [["Sr", "4d", 0, 0.5, 0.25], ["Ni", "2a", 0, 0, 0], ["Mo", "2b", 0, 0, 0.5], ["O", "4e", 0, 0, 0.2589], ["O", "8h", 0.2229, 0.2948, 0]], "relaxed_in": "r²SCAN+U (U = 2.4 eV on Ni and 2.7 eV on Mo)", "starting_structure": "a measured one from the Crystallography Open Database"}, "ground_state": {"method": "r²SCAN+U", "program": "dft", "energy_above_hull_meV_per_atom": 0, "magnetic_order": "antiferromagnetic"}, "notes_on_the_results": {"notes": ["Relaxing moves the nearest atoms: 6 O by 0.09 Å outwards.", "The crystal's gap in r²SCAN+U is 2.58 eV, and the vacancy leaves 4.0 empty states in it, about 1.6 eV above the valence band.", "If Ni's charge in the crystal is +2, as was assumed, its vacancy leaves two holes. A U can hold them on single atoms, so relaxations were started with them on chosen atoms, and with none chosen. In the lowest, they go mainly to 1 Ni at 7.8 Å from the empty site. The moment within that atom's sphere is 0.0 μB, against 1.7 in the crystal. Of the three starts, two ended in that state. The start on 2 Ni at 5.5 Å ended with them partly on 1 Ni at 5.5 Å and 1 Ni at 7.8 Å, 0.48 eV higher. No start put a lone hole on a single anion. Other placements may be lower.", "A learned potential (PET-OMat) gave DFT its first guess, and found no other low minimum by pushing the atoms around this vacancy. Two further starting structures for DFT had a new bond between two of the vacancy's anions. Those gave no clearly lower form. Also relaxed: the same site from a starting structure with bonded anions, 1.19 eV higher (its largest move is O's 1.13 Å, its shortest new contact is O–O at 1.46 Å and its highest filled level lies about 0.6 eV above the valence band); the same site from a starting structure with bonded anions, 1.23 eV higher (its largest move is O's 1.46 Å, its shortest new contact is O–O at 1.46 Å and its highest filled level lies about 0.7 eV above the valence band)."]}, "run_times": {"this_property": ["The learned potential PET-OMat, relaxations of a supercell with a vacancy (79 atoms, 1 defect position): 79 s on 16 vCPUs (AMD EPYC).", "r²SCAN+U relaxation in a fixed cell, 10 runs (2×2×2 k-mesh, spin-polarised): from 61 s (80 atoms, 5 steps) to 3.6 min (79 atoms, 13 steps) on 16 vCPUs (AMD EPYC), summing to 25 min.", "r²SCAN+U single point, 3 runs (spin-polarised): from 8 s (20 atoms, 32 k-points) to 57 s (79 atoms, 16 k-points) on 16 vCPUs (AMD EPYC), summing to 76 s.", "Together these used 7.3 vCPU-hours.", "Its runs, timed or not, include those on the perfect crystal, but not any shared ones behind its element's energy."]}}